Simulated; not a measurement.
{"formula": "KCu3Te2", "space_group": "C2/m", "property": "Bader charges", "method": {"name": "r²SCAN, with Bader's analysis of the density", "program": "our DFT code", "known_error": "In our tests on over 100 crystals, our DFT code's and VASP's mean charges of an element differed by 0.01 e in the median, and by about 0.3 e at most, in perchlorates, where our DFT code's match a calculation with all the electrons."}, "notes": ["A Bader charge is not an oxidation state: in a salt it's usually smaller, and in an alloy it also counts how the atoms share the space.", "Our own script averages the atoms' charges, and gives any maximum of the density on a bond between two like atoms of a non-metal or metalloid to those atoms.", "The values leave out spin–orbit coupling.", "The remaining notes are on the crystal's structure and ground state.", "r²SCAN puts Cu's and Ag's filled d levels too high, so such a compound's gap is typically 0.6 to 1.1 eV too narrow, and can close."], "structure": {"cell": {"a": 16.455, "b": 4.233, "c": 8.694, "beta": 111.02}, "sites": [["K", "4i", 0.1312, 0, 0.0438], ["Cu", "4i", 0.0863, 0, 0.4147], ["Cu", "4i", 0.3004, 0, 0.5227], ["Cu", "4i", 0.4173, 0, 0.4094], ["Te", "4i", 0.2034, 0, 0.6993], ["Te", "4i", 0.4782, 0, 0.7513]], "relaxed_in": "r²SCAN", "starting_structure": "a measured one from the Crystallography Open Database"}, "values": {"mean_charges_e": {"K": 0.8, "Cu": 0.17, "Te": -0.66}, "mean_basin_volumes_Å3": {"K": 22.2, "Cu": 14.4, "Te": 37.9}}, "ground_state": {"method": "r²SCAN", "program": "our DFT code", "energy_above_hull_meV_per_atom": 20, "magnetic_order": "none"}, "run_times": {"this_property": ["Our DFT code, r²SCAN single point with Bader charges (12 atoms, 144 k-points): 46 s on 4 vCPUs (AMD EPYC)."]}}